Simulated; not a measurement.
{"formula": "ZrCu2Zn", "space_group": "Fm-3m", "property": "surface energy and work function", "of": {"face": "(1 0 0)", "termination": "half a plane of Cu, with ZrZn at 1.54 Å beneath it as cut"}, "method": {"name": "r²SCAN on a slab", "program": "dft", "known_error": "In our r²SCAN tests, work functions were 0.2 eV too low on average and up to 0.7 (37 faces of 16 crystals), and five elements' mean surface energies within 21% of measurement; compounds' are untested."}, "notes": ["The surface stress is rough: in our test on one face of a metal, it went from 0.8 to 1.9 N/m with the mesh and the thickness.", "The cut leaves half of one plane on each side, and a face that ends in a whole plane can have very different values.", "The cut breaks 21.1 Cu–Cu (3.08 Å), 21.1 Cu–Zn (2.67 Å), 21.1 Zr–Cu (2.67 Å) and 10.5 Zr–Zn (3.08 Å) bonds per nm², for the two new faces together.", "The slab is bare and stoichiometric. A learned potential (PET-OMat) chose its cut and starting positions, from which r²SCAN relaxed it. A reconstruction may have been missed, and no other thickness was tried."], "values": {"surface_energy_J_per_m2": 2.06, "work_function_eV": 4.32, "tensile_surface_stress_averaged_over_directions_N_per_m": 1.8, "outer_atoms_move_out_from_slab_middle_A": {"Cu": -0.16}}, "structure": {"cell": {"a": 6.16}, "sites": [["Zr", "4a", 0, 0, 0], ["Cu", "8c", 0.25, 0.25, 0.25], ["Zn", "4b", 0.5, 0.5, 0.5]], "relaxed_in": "r²SCAN", "starting_structure": "a measured one from the Crystallography Open Database", "slab": {"atoms": 40, "thickness_A": 15.4, "surface_cell": {"a": 4.36, "b": 8.71, "gamma": 90.0}}}, "ground_state": {"method": "r²SCAN", "program": "dft", "energy_above_hull_meV_per_atom": 0, "magnetic_order": "none"}, "notes_on_the_results": {"notes": ["Another cut of this face gives 2.03 J/m², as the mean of its two sides."]}, "run_times": {"this_property": ["The learned potential PET-OMat, first guess at the structure, which DFT may not use (4 atoms): 8 s on 4 vCPUs (Intel Xeon).", "The learned potential PET-OMat, screening and relaxations of candidate slabs, 3 runs (at most 112 atoms): from 35 s (1 face) to 2.1 min (8 faces) on 16 vCPUs (AMD EPYC), summing to 3.4 min.", "r²SCAN relaxation in a fixed cell, 6 runs (cell with vacuum): from 19 s (16 atoms, 81 k-points, 5 steps) to 72 s (32 atoms, 45 k-points, 5 steps) on 16 vCPUs, summing to 4.5 min.", "r²SCAN single point, 7 runs: from 27 s (20 atoms, 169 k-points, cell with vacuum) to 86 s (32 atoms, 104 k-points, cell with vacuum) on 16 vCPUs (AMD EPYC), summing to 5.6 min.", "r²SCAN single point, 4 runs: from 22 s (4 atoms, 3,211 k-points) to 72 s (4 atoms, 3,510 k-points) on 4 vCPUs (AMD EPYC), summing to 3.0 min.", "Together these used 3.8 vCPU-hours.", "These runs were for 6 cuts of its faces together."]}}